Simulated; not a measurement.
{"formula": "RuP4", "space_group": "P-1", "property": "relaxed structure and ground state", "method": {"name": "r²SCAN-L", "program": "VASP 6.6.1", "in_general": "The crystal is relaxed with density functional theory in VASP, a plane-wave PAW code, using r²SCAN-L, a meta-GGA functional that takes the density's Laplacian in place of the orbitals' kinetic energy, with spin. DFT starts from a learned potential's guess (PET-MAD or PET-OMat) where that lies near the starting structure, and from the starting structure too where the guess goes far. A few collinear magnetic orders are tried wherever a moment survives, and the relaxation keeps the starting symmetry unless such an order lowers it. All this is at 0 K, for perfectly ordered crystals, without zero-point energy, spin–orbit coupling, a Hubbard U or long-range dispersion forces. VASP gives the energies, forces and stresses, and our own optimiser moves the atoms and the cell, with the stress corrected for the finite cutoff. With moments it converges badly in VASP at these settings. In our tests on 16 small magnets a tenth of its runs failed, and only four crystals had a result after four or more hours on 16 CPUs. Four elements that it doesn't take here converged in it to energies that seem too low by over 0.1 eV per atom, and a compound could do the same.", "caveats": ["In our tests this functional took one or more elements, which it isn't run on, to energies that seem too low by over 0.1 eV per atom. A compound could do the same."]}, "structure": {"cell": {"a": 4.752, "b": 7.191, "c": 7.573, "alpha": 111.05, "beta": 90.38, "gamma": 100.52}, "sites": [["Ru", "1a", 0, 0, 0], ["Ru", "2i", 0.0578, 0.6263, 0.3291], ["P", "2i", 0.18, 0.1621, 0.785], ["P", "2i", 0.207, 0.7042, 0.8759], ["P", "2i", 0.2742, 0.4267, 0.4504], ["P", "2i", 0.3407, 0.9147, 0.5628], ["P", "2i", 0.3917, 0.1691, 0.232], ["P", "2i", 0.4013, 0.6316, 0.0989]], "relaxed_in": "r²SCAN-L", "starting_structure": "a measured one from the Crystallography Open Database", "before_relaxation": {"space_group": "P-1", "cell": {"a": 4.713, "b": 7.145, "c": 7.519, "alpha": 111.08, "beta": 90.35, "gamma": 100.48}, "sites": [["Ru", "1a", 0, 0, 0], ["Ru", "2i", 0.0583, 0.6206, 0.3286], ["P", "2i", 0.178, 0.1622, 0.7852], ["P", "2i", 0.2048, 0.7039, 0.8751], ["P", "2i", 0.2729, 0.4271, 0.4511], ["P", "2i", 0.3405, 0.9144, 0.563], ["P", "2i", 0.3914, 0.1679, 0.2315], ["P", "2i", 0.4021, 0.6317, 0.099]]}}, "values": {"volume_Å3_per_atom": 15.78, "density_g_per_cm3": 4.73, "formation_energy_eV_per_atom": -0.462, "band_gap_eV": 1.18, "least_direct_gap_eV": 1.36, "magnetic_order": "none"}, "measured": ["Measured at an unlisted temperature: a = 4.713 Å, b = 7.145 Å, c = 7.519 Å, α = 111.08°, β = 90.35° and γ = 100.48° (Braun and Jeitschko, Zeitschrift für anorganische und allgemeine Chemie 445, 157, 1978; COD 1534314). The relaxed volume is 2.2% larger. In the measured cell, the relaxed fractional coordinates put every atom within 0.04 Å of its measured place."], "notes_on_the_results": {"notes": ["Relaxed RuP₄: space group P-1, 15 atoms in the primitive cell, 15.78 Å³ per atom, 4.73 g/cm³", "Neighbours: Ru1 and Ru2 have 6 P at 2.33 to 2.43 Å [RuP₆ octahedron, angles 79 to 99°]. P1, P2 and P3 have 2 P at 2.16 to 2.25 Å and 2 Ru at 2.33 to 2.43 Å. P4, P5 and P6 have 3 P at 2.16 to 2.31 Å and 1 Ru at 2.36 to 2.40 Å. The shortest Ru–Ru distance is 3.65 Å.", "Formation energy: −0.462 eV per atom, from hcp Ru (space group P6_3/mmc) and black P (space group Cmce; measured enthalpies usually start from red P or else from white P, which lies higher).", "Magnetism: no moments survive from a start with parallel spins.", "Band gap (r²SCAN-L): 1.18 eV, indirect, from a point near k = (−0.25, 0.37, 0.24) to a point near k = (−0.18, 0.05, 0.38). At their nearest, the two edges' k-points lie 0.28 Å⁻¹ apart. The least direct gap is 1.36 eV, at a point near k = (−0.22, 0.28, 0.22). Here k is in the reciprocal axes of the conventional cell."]}, "run_times": {"this_calculation": ["VASP, r²SCAN-L single point (15 atoms, 24 k-points, spin-polarised, light settings): 3.3 min on 4 vCPUs (AMD EPYC).", "VASP, r²SCAN-L single point (15 atoms, 96 k-points): 3.1 min on 16 vCPUs (AMD EPYC).", "The learned potential PET-OMat, finite-difference Hessian to precondition DFT's relaxation, 2 runs (15 atoms): 11 to 12 s each on 4 vCPUs (AMD EPYC).", "VASP, r²SCAN-L relaxation, 2 runs (15 atoms, 3 steps): 2.2 min (24 k-points) and 4.7 min (96 k-points) on 16 vCPUs (Intel Xeon).", "VASP, r²SCAN-L single point with band energies (15 atoms, 45 k-points, bands at 293 k-points): 8.4 min on 16 vCPUs (AMD EPYC).", "Together these used 5.2 vCPU-hours."]}}